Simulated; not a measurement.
{"formula": "NaCoGaF6", "space_group": "P-31c", "property": "magnetic ground state among collinear orders", "method": {"name": "r²SCAN+U (U = 2.3 eV on Co)", "program": "dft", "known_error": "On oxides and halides with a U in our tests, it told rightly whether a magnet has a net moment or is an antiferromagnet in 158 of 184, missed measured ordered moments by 0.3 μB on average, and gave an order to 10 of 11 that really have none. Its competing phases and elements may have used any of our builds. Put on one zero, their energies agreed within 0.13 meV per atom in nine of ten, but about one magnetic run in fifty ended in another state."}, "notes": ["The moments are spins alone, and a site's is that within a sphere whose radius is about 0.4 of its atom's shortest bond.", "This is the lowest state found from seven collinear starts.", "In our tests on five chlorides and bromides, the gap in r²SCAN with a U was up to 1.5 eV too narrow. We have tested no fluoride, whose gap may be several eV too narrow."], "caution": "Some of these results are doubtful; see the notes after them.", "structure": {"cell": {"a": 5.223, "c": 9.544}, "sites": [["Na", "2b", 0, 0, 0], ["Co", "2c", "1/3", "2/3", 0.25], ["Ga", "2d", "2/3", "1/3", 0.25], ["F", "12i", 0.0215, 0.3699, 0.6413]], "relaxed_in": "r²SCAN+U (U = 2.3 eV on Co)", "starting_structure": "a calculated one from the Alexandria database"}, "values": {"magnetic_order": "ferromagnetic", "kind_of_order_is_decided_in_this_method": false, "net_moment_μB_per_formula_unit": 3.0, "magnetisation_T": 0.31, "site_moments_μB": {"Co": 2.65}}, "ground_state": {"method": "r²SCAN+U", "program": "dft", "energy_above_hull_meV_per_atom": 4}, "notes_on_the_results": {"notes": ["The lowest orders that were compared lie within 1 meV per magnetic atom of each other, so in this method the crystal would order only below about 10 K, if at all, unless other pairs of spins couple more strongly.", "The magnetic order is undecided, since the lowest states are too close to rank with confidence. One of them has opposed spins and no net moment, and the values are for another.", "The electrons with a U may settle in several states, and this is the lowest that a search found in this cell."]}}